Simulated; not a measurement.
{"formula": "Ni6AlSn", "space_group": "P4/mmm", "property": "electric field gradients and quadrupole couplings", "method": {"name": "r²SCAN", "program": "our DFT code", "known_error": "In our tests on 74 crystals, none a known magnet or with a U, 83 quadrupole couplings lay typically 10% from the measured ones, but small ones can be far off, and in four salts with nearly degenerate d orbitals Fe's Mössbauer splittings were mostly 1.6 to 3 times too large."}, "notes": ["The gradients are for atoms at rest. Vzz is the tensor's principal value of largest size. A coupling is the size of eQVzz/h, for the isotope's tabulated quadrupole moment Q (Stone, IAEA, INDC(NDS)-0833, 2021). A site's number counts its element's sites in the structure's order.", "Spin–orbit coupling is left out, which can move the gradients at and beside Sn. In our tests it moved some heavy elements' by next to nothing, and Bi's in Bi₂Se₃ by over half.", "The gradients are those of the magnetic state, whose order, uneven filling of the orbitals or slight distortion can give a site a gradient or an asymmetry that the structure's symmetry forbids. Where it makes a site's atoms differ, the largest is given. An NQR line leaves out the hyperfine field of that order, which would split it.", "The remaining notes are on the crystal's structure and ground state.", "r²SCAN can give a metal moments that are too large, or that the real one lacks, and can choose the wrong order."], "caution": "Some of these results are doubtful; see the notes after them.", "values": {"sites": {"Ni1": {"Vzz_1e21_V_per_m2": -0.5, "asymmetry": 0.0, "isotope": "61Ni", "quadrupole_coupling_size_MHz": 1.96, "highest_NQR_line_MHz": 0.979}, "Ni2": {"Vzz_1e21_V_per_m2": -3.89, "asymmetry": 0.0, "isotope": "61Ni", "quadrupole_coupling_size_MHz": 15.2, "highest_NQR_line_MHz": 7.62}, "Ni3": {"Vzz_1e21_V_per_m2": -2.5, "asymmetry": 0.15, "isotope": "61Ni", "quadrupole_coupling_size_MHz": 9.81, "highest_NQR_line_MHz": 4.92}, "Al": {"Vzz_1e21_V_per_m2": -0.13, "asymmetry": 0.0, "Vzz_axis": "along c", "isotope": "27Al", "quadrupole_coupling_size_MHz": 0.468, "highest_NQR_line_MHz": 0.141}, "Sn": {"Vzz_1e21_V_per_m2": 3.19, "asymmetry": 0.0}}}, "structure": {"cell": {"a": 3.622, "c": 7.177}, "sites": [["Ni", "1a", 0, 0, 0], ["Ni", "1b", 0, 0, 0.5], ["Ni", "4i", 0, 0.5, 0.2362], ["Al", "1c", 0.5, 0.5, 0], ["Sn", "1d", 0.5, 0.5, 0.5]], "relaxed_in": "r²SCAN", "starting_structure": "a calculated one, made by putting other elements into a structure from the Materials Project or the Crystallography Open Database and relaxing it with the learned potential PET-OMat"}, "ground_state": {"method": "r²SCAN", "program": "our DFT code", "energy_above_hull_meV_per_atom": 12, "magnetic_order": "antiferromagnetic", "kind_of_order_is_decided_in_this_method": false}, "notes_on_the_results": {"notes": ["By Löwdin's projections, Al's p orbital along the axis of Vzz holds 0.84 electrons, and the two across it 0.85 each on average. These counts move charge from anions to cations, so they compare only between sites with like neighbours, and to about 0.03 electron. In our tests an imbalance of under 0.2 electron followed the gradient poorly.", "The gradient at Ni1, Ni2 and Ni3 is less sure than the known error says. In our repeats of gradients over 0.3 × 10²¹ V/m² that passed our other checks, our DFT code's and VASP's sizes differed by over a quarter at 17 of 48 sites of Ni and 12 of 44 of Ir, against 4% of all others.", "At Ni1, Ni2, Ni3 and Sn, a coarser mesh of k-points may change the gradient by up to a quarter, or by 0.04 × 10²¹ V/m² where it is small.", "The remaining notes are on the crystal's structure and ground state.", "The magnetic order is undecided, since the lowest states are too close to rank with confidence."]}, "run_times": {"this_property": ["Our DFT code, r²SCAN single point with electric field gradients, 2 runs (16 atoms, spin-polarised): 27 s (484 k-points) and 45 s (972 k-points) on 16 vCPUs (AMD EPYC).", "Our DFT code, r²SCAN single point (16 atoms, 484 k-points, spin-polarised): 34 s on 16 vCPUs (AMD EPYC).", "Together these used 28 vCPU-minutes."]}}